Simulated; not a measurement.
{"formula": "Ti2Sn", "space_group": "I4/mmm", "property": "Bader charges", "method": {"name": "r²SCAN, with Bader's analysis of the density", "program": "our DFT code", "known_error": "In our tests on over 100 crystals, our DFT code's and VASP's mean charges of an element differed by 0.01 e in the median, and by about 0.3 e at most, in perchlorates, where our DFT code's match a calculation with all the electrons."}, "notes": ["A Bader charge is not an oxidation state: in a salt it's usually smaller, and in an alloy it also counts how the atoms share the space.", "Our own script averages the atoms' charges, and gives any maximum of the density on a bond between two like atoms of a non-metal or metalloid to those atoms.", "Electrons between the atoms, as in an electride, count as an atom's unless the density has a maximum there.", "The values leave out spin–orbit coupling."], "caution": "The crystal's structure or ground state is in some doubt; see the notes after the results.", "structure": {"cell": {"a": 3.47, "c": 9.144}, "sites": [["Ti", "4e", 0, 0, 0.3288], ["Sn", "2a", 0, 0, 0]], "relaxed_in": "r²SCAN", "starting_structure": "a calculated one from the Alexandria database"}, "values": {"mean_charges_e": {"Ti": 0.63, "Sn": -1.26}, "mean_basin_volumes_Å3": {"Ti": 14.4, "Sn": 26.3}}, "ground_state": {"method": "r²SCAN", "program": "our DFT code", "energy_above_hull_meV_per_atom": 45, "magnetic_order": "antiferromagnetic"}, "notes_on_the_results": {"notes": ["The remaining notes are on the crystal's structure and ground state.", "The crystal lies 45 meV per atom above another structure of this formula, a measured one (COD 1527932) in space group P6_3/mmc.", "DFT often gives a metal weak moments that the real one lacks, so this one's may not be real.", "In its magnetic order, a distortion strains the crystal by up to 0.8%, which is averaged out in the structure that is given."]}, "run_times": {"this_property": ["Our DFT code, r²SCAN single point with Bader charges (6 atoms, 2,000 k-points, spin-polarised): 65 s on 16 vCPUs (Intel Xeon)."]}}